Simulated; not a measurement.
{"formula": "SrAg2AlSi", "space_group": "Imm2", "property": "orbital make-up of the electronic states", "method": {"name": "r²SCAN, with Löwdin's projections of the states", "program": "our DFT code", "known_error": "In our tests on 61 crystals, our DFT code and VASP agreed within 0.05 eV on a centre and 1 point on a share nine times in ten, but another choice of orbitals often changes a share by 10 to 60% of itself, and typically moves a centre by 0.1 eV, or by 0.3 for an early metal's d and 0.7 for a metal's p."}, "notes": ["Our DFT code projects the states on free atoms' orbitals, made orthogonal by Löwdin's method, and our own script averages over energy, so counts and shares are approximate.", "A shell's centre is the mean energy of the middle 80% of its filled states, over all its element's atoms, and its marks are the means around their 10% and 90% points. Its count includes its share of the bonds, so a formally empty shell has one too.", "Energies are from the Fermi level, and states are counted down to −12 eV, or −17 for Al 3p and Si 3p. A shell may have gaps between its marks, so its centre is a mean and needn't be a level. Weight in a distant band can pull a mark far out, and the centre too.", "Densities of states are of both spins, and are converged to about 5%, except beside narrow peaks and in dips. Those at the Fermi level are averaged over about 0.1 eV, so beside a steep edge they take in its tail.", "The rest of the states lies in shells that aren't named, such as most elements' outer s, or in no orbital, as between the atoms. Most metals' empty p shells aren't projected on, so their neighbours' counts and shares take in part of that weight.", "The empty d shell of Sr is projected on for the shares, and not for the counts.", "The d shell of Sr is wide enough to take in part of the neighbours' states, so its weight at the Fermi level can be too high."], "values": {"filled_shells": {"Ag 4d": {"electrons_per_atom": 9.8, "centre_eV": -5.28, "lower_mark_eV": -6.1, "upper_mark_eV": -4.1}, "Al 3p": {"electrons_per_atom": 2.5, "centre_eV": -3.02, "lower_mark_eV": -7.3, "upper_mark_eV": -0.7}, "Si 3p": {"electrons_per_atom": 3.5, "centre_eV": -2.81, "lower_mark_eV": -6.0, "upper_mark_eV": -0.6}}, "states_at_the_fermi_level_per_eV_per_atom": 0.39, "mean_states_per_eV_per_atom_in_ranges_from_the_fermi_level": {"−1.5 to 0 eV": 0.38, "−0.3 to 0 eV": 0.36, "0 to 0.3 eV": 0.34, "0 to 1.5 eV": 0.28}, "shares_at_the_fermi_level_percent": {"Sr 4d": 28, "Si 3p": 19, "Al 3p": 17, "Ag 4d": 5, "the rest": 30}, "states_at_the_fermi_level_per_eV_per_atom_of_its_element": {"Sr 4d": 0.55, "Ag 4d": 0.047, "Al 3p": 0.33, "Si 3p": 0.38}}, "structure": {"cell": {"a": 4.199, "b": 4.424, "c": 11.393}, "sites": [["Sr", "2a", 0, 0, 0], ["Ag", "2a", 0, 0, 0.3902], ["Ag", "2b", 0, 0.5, 0.7282], ["Al", "2b", 0, 0.5, 0.2466], ["Si", "2a", 0, 0, 0.6148]], "relaxed_in": "r²SCAN", "starting_structure": "a calculated one from the Alexandria database"}, "ground_state": {"method": "r²SCAN", "program": "our DFT code", "energy_above_hull_meV_per_atom": 42, "magnetic_order": "none"}, "notes_on_the_results": {"notes": ["Within 1.5 eV of the Fermi level the density of states, per eV and atom and averaged over about 0.1 eV, is highest (0.49) at the lower end of that range. Within 1.5 eV of the Fermi level it is lowest (0.20) at +1.45 eV."]}, "run_times": {"this_property": ["Our DFT code, r²SCAN single point with density of states, 2 runs (5 atoms, 9×9×9 k-mesh, 17×17×17 k-mesh for the density of states): 26 to 30 s each on 16 vCPUs (AMD EPYC).", "Of these, the runs added for the analysis of the shells (methods run: r²SCAN) used 8.0 vCPU-minutes.", "Of these, the runs added for the analysis of the Fermi level (methods run: r²SCAN) used 6.9 vCPU-minutes.", "A calculation may also rest on runs that weren't added for it."]}}